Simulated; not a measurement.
{"formula": "Pd8AgAs2", "space_group": "Cm", "property": "plasma frequency and Fermi velocity", "method": {"name": "r²SCAN", "program": "The DFT code and BoltzTraP2 26.3.1", "known_error": "In our tests on 28 metals, its plasma frequencies missed the measured ones by 13% in the median and were mostly too high, most of all in the magnets Fe and FeSn, at 1.7 and 2.6 times the measured."}, "notes": ["BoltzTraP2 interpolated the bands from 1711 irreducible k-points. The sums over the Fermi surface are at 300 K, without spin–orbit coupling. The plasma frequency is Drude's, unscreened. All electrons are taken to have one mean free path λ, which isn't calculated. Correlations that make electrons heavier are left out."], "caution": "The crystal's structure or ground state is in some doubt; see the notes after the results.", "values": {"plasma_frequency_eV": 3.35, "rms_fermi_velocity_1e5_m_per_s": 3.92, "resistivity_times_mean_free_path_1e-16_ohm_m2": 18.3, "lowest_plasma_frequency_eV": 2.88, "highest_plasma_frequency_eV": 4.03, "resistivity_times_mean_free_path_along_best_axis_1e-16_ohm_m2": 13.6, "resistivity_times_mean_free_path_along_worst_axis_1e-16_ohm_m2": 23.1}, "structure": {"cell": {"a": 6.735, "b": 12.779, "c": 4.859, "beta": 124.32}, "sites": [["Pd", "2a", 0, 0, 0], ["Pd", "2a", 0.2077, 0, 0.6774], ["Pd", "4b", 0.0968, 0.3828, 0.7537], ["Pd", "4b", 0.3848, 0.1954, 0.0717], ["Pd", "4b", 0.406, 0.3225, 0.5664], ["Ag", "2a", 0.6436, 0, 0.2868], ["As", "4b", 0.1675, 0.1578, 0.3472]], "relaxed_in": "r²SCAN", "starting_structure": "a calculated one from the Alexandria database"}, "ground_state": {"method": "r²SCAN", "program": "dft", "energy_above_hull_meV_per_atom": 38, "magnetic_order": "none"}, "notes_on_the_results": {"notes": ["The plasma frequency is 4.03 eV at 4° from c, 3.02 along b and 2.88 at 4° from the normal to the bc plane, with a root mean square of 3.35. On their own k-mesh, these sums have 0.44 states per eV and atom at the Fermi level.", "The resistivity times λ is 13.6 × 10⁻¹⁶ Ω m² at 7° from c, 21.4 along b and 23.1 at 7° from the normal to the bc plane, with a harmonic mean of 18.3.", "The remaining notes are on the crystal's structure and ground state.", "The crystal's relaxation began in space group P1 with 11 atoms in the primitive cell, and ended within 0.03 Å of the higher symmetry of space group Cm.", "Started from a learned potential's guess instead, DFT relaxes the crystal into another form, with space group P-1 and 15.67 Å³ per atom, which is 9 meV per atom lower, and which the energy above the hull doesn't count."]}, "run_times": {"this_property": ["r²SCAN single point with band energies, 6 runs (11 atoms, 300 k-points): from 33 s (bands at 232 k-points) to 1.8 min (bands at 676 k-points) on 16 vCPUs, summing to 6.7 min.", "BoltzTraP2, band interpolation and Boltzmann transport, 3 runs (11 atoms, 5 bands): from 4 s (232 irreducible k-points) to 13 s (1,711 irreducible k-points) on 4 vCPUs (AMD EPYC), summing to 21 s.", "Together these used 1.8 vCPU-hours."]}}